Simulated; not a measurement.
{"formula": "CoCrI6", "space_group": "C2/c", "property": "relaxed structure and formation energy", "method": {"name": "r²SCAN+U+rVV10 (U = 2.3 eV on Co and 1 eV on Cr)", "program": "dft", "known_error": "On oxides and halides with a U in our tests, it missed measured formation enthalpies by 0.03 eV per atom and volumes by 2% on average. Its competing phases and elements may have used any of our builds. Put on one zero, their energies agreed within 0.13 meV per atom in nine of ten, but about one magnetic run in fifty ended in another state."}, "notes": ["The values with spin–orbit coupling rest on a further run, with no atom moved and the spins started along c. All the others leave it out.", "The hull is built from a list of measured and predicted phases of these elements, in the same method. Most of those were relaxed by a learned potential and then loosely by DFT, which in a few left the potential's cell as it was.", "The energies of the metals with a U, and of O₂, F₂ and Cl₂, each have a shift that is fitted to measured formation enthalpies.", "The states at the Fermi level are averaged over about 0.1 eV.", "A label such as I1 counts that element's sites, in the structure's order.", "Through its 6 I, Co shares edges with 3 Cr. Through its 6 I, Cr shares edges with 3 Co.", "The formation energy is relative to Co's fitted energy, Cr's fitted energy and solid I₂.", "Our list of phases has no other structure of this formula, so none was compared.", "r²SCAN+U+rVV10 can choose the wrong magnetic order, or give one to a crystal that really has none."], "caution": "Some of these results are doubtful; see the notes after them.", "structure": {"cell": {"a": 6.834, "b": 12.035, "c": 13.027, "beta": 91.21}, "sites": [["Co", "4e", 0, 0.1694, 0.25], ["Cr", "4e", 0, 0.5004, 0.25], ["I", "8f", 0.1538, 0.3366, 0.3721], ["I", "8f", 0.1759, 0.006, 0.3691], ["I", "8f", 0.1731, 0.3402, 0.8709]], "relaxed_in": "r²SCAN+U+rVV10 (U = 2.3 eV on Co and 1 eV on Cr)", "before_relaxation": {"source": "a guess, made by putting other elements into another crystal's structure, and relaxing or resizing it with learned potentials", "space_group": "C2/c", "cell": {"a": 6.866, "b": 11.866, "c": 14.321, "beta": 90.67}, "sites": [["Co", "4e", 0, 0.167, 0.25], ["Cr", "4e", 0, 0.5004, 0.25], ["I", "8f", 0.1424, 0.3277, 0.3565], ["I", "8f", 0.1735, 0.0163, 0.3561], ["I", "8f", 0.1916, 0.3431, 0.8562]]}}, "values": {"formation_energy_eV_per_atom": -0.315, "energy_above_hull_meV_per_atom": 72, "band_gap_eV": 0.0, "states_at_fermi_level_per_eV_per_atom": 0.86, "unenhanced_sommerfeld_coefficient_mJ_per_K2_per_mol_of_atoms": 2.04, "density_g_per_cm3": 5.41, "volume_Å3_per_atom": 33.48, "magnetic_order": "ferromagnetic", "kind_of_order_is_decided_in_this_method": true, "net_moment_μB_per_formula_unit": 5.0, "formation_energy_with_spin_orbit_eV_per_atom": -0.321, "band_gap_with_spin_orbit_eV": 0.0, "states_at_fermi_level_with_spin_orbit_per_eV_per_atom": 0.77, "dimensions_of_bonding": 2, "is_polar": false, "nearest_neighbours_Å": {"Cr–I": 2.73, "Co–I": 2.76}, "neighbours": {"Co": "6 I at 2.76 Å [CoI₆ octahedron, angles 86 to 93°]", "Cr": "6 I (4 at 2.73 and 2 at 2.74 Å) [CrI₆ octahedron]", "I1": "1 Cr at 2.73 Å and 1 Co at 2.76 Å (Cr–I–Co 93°)", "I2": "1 Cr at 2.73 Å and 1 Co at 2.76 Å (Cr–I–Co 93°)", "I3": "1 Cr at 2.74 Å and 1 Co at 2.76 Å (Cr–I–Co 93°)"}, "shortest_distances_of_other_pairs_Å": {"Co–Cr": 3.98}, "lowest_mixture_of_other_formulas": [{"formula": "CrI3", "space_group": "R-3", "share_of_atoms": 0.5, "formation_energy_eV_per_atom": -0.567, "structure_is_by_analogy": true}, {"formula": "CoI2", "space_group": "P-3m1", "share_of_atoms": 0.375, "formation_energy_eV_per_atom": -0.276, "structure_is_from": "the Materials Project"}, {"formula": "I2", "share_of_atoms": 0.125}], "energy_above_that_mixture_meV_per_atom": 72}, "notes_on_the_results": {"notes": ["DFT reaches this structure both by itself and after a learned potential has taken the relaxation's first steps. No distortion of lower symmetry was looked for, except any that an order of spins or orbitals brings, so the crystal may be unstable against one.", "The strongest bonds, judged by their lengths, form layers, and the shortest contact between those is I–I at 4.02 Å.", "Occupations of the d shells' natural orbitals, out of 1 for each spin, with U = 2.3 eV on Co and 1 eV on Cr: Co, majority 1.00 × 3, 0.98 × 2 and minority 0.99 × 2, 0.21 × 2, 0.04; Cr, majority 0.99 × 2, 0.98, 0.53 × 2 and minority 0.25 × 2, 0.06 × 3.", "The electrons with a U may settle in several states, and this is the lowest that a search found in this cell.", "The crystal comes out as a metal with its U, which suits insulators: a U favours moments, and an order of charges or orbitals that would open a gap can be missed."]}, "run_times": {"relaxation_and_ground_state": ["The learned potential PET-OMat, first guess at the structure, which DFT may not use (16 atoms): 6 s on 4 vCPUs (AMD EPYC).", "r²SCAN+U+rVV10 single point, 23 runs (16 atoms, spin-polarised): from 22 s (12 k-points, light settings) to 2.4 min (16 k-points) on 4 vCPUs (Intel Xeon), summing to 30 min.", "r²SCAN+U+rVV10 single point, 39 runs (spin-polarised): from 8 s (16 atoms, 42 k-points, light settings) to 4.4 min (32 atoms, 48 k-points) on 16 vCPUs, summing to 36 min.", "r²SCAN+U+rVV10 search for the lowest filling of the orbitals, 4 runs (16 atoms, spin-polarised, light settings): from 94 s (9 k-points) to 29 min (4 k-points) on 4 vCPUs (Intel Xeon), summing to 52 min.", "r²SCAN+U+rVV10 relaxation, 14 runs (spin-polarised): from 17 s (16 atoms, 16 k-points, 5 steps) to 18 min (32 atoms, 24 k-points, 6 steps) on 16 vCPUs, summing to 41 min.", "r²SCAN+U+rVV10 single point (16 atoms, 16 k-points, spin-polarised): 6.2 min on 4 vCPUs (Intel Xeon).", "r²SCAN+U+rVV10 single point with band energies, 2 runs (16 atoms, 160 k-points, spin-polarised): 31 s (bands at 16 k-points) and 69 s (bands at 150 k-points) on 16 vCPUs (AMD EPYC).", "r²SCAN+U+rVV10 single point with density of states (16 atoms, 45 k-points, 360-point k-mesh for the density of states, spin-polarised): 89 s on 16 vCPUs (Intel Xeon).", "r²SCAN+U+rVV10+SOC single point with density of states (16 atoms, 45 k-points, 360-point k-mesh for the density of states): 3.8 min on 16 vCPUs (Intel Xeon).", "Together these used 28 vCPU-hours."]}}